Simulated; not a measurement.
{"formula": "RbLaZnBr6", "space_group": "P-31c", "property": "effective masses", "method": {"name": "r²SCAN+rVV10 without spin–orbit coupling or phonons, as the bare bands' conductivity masses, averaged over each edge's carriers at 300 K", "program": "The DFT code and BoltzTraP2 26.3.1", "known_error": "We have no test on bands as narrow as its holes', whose masses depend strongly on the functional, and whose real carriers often hop as small polarons, while in our tests the electrons' masses of 12 semiconductors were 8% off HSE06's."}, "notes": ["A carrier's mass is the harmonic mean over directions.", "The distance to the next band is the least at one k-point, among the states within 0.1 eV of the edge.", "Spin–orbit coupling splits a degenerate valence top, and can make the holes' density-of-states mass lighter.", "The remaining notes are on the crystal's structure and ground state.", "The gap of a halide in r²SCAN+rVV10 is typically 25 to 35% too narrow, by our tests."], "structure": {"cell": {"a": 7.264, "c": 14.282}, "sites": [["Rb", "2b", 0, 0, 0], ["La", "2c", "1/3", "2/3", 0.25], ["Zn", "2d", "2/3", "1/3", 0.25], ["Br", "12i", 0.0326, 0.3874, 0.6397]], "relaxed_in": "r²SCAN+rVV10", "starting_structure": "a calculated one from the Alexandria database"}, "values": {"electron_mass_mₑ": 1.7, "electron_masses_by_direction_mₑ": {"in the ab plane": 1.1, "along c": 28}, "electron_density_of_states_mass_mₑ": 2.1, "effective_density_of_conduction_states_at_300_K_per_cm3": 7.4e+19, "conduction_bottom_at": "Γ", "distance_to_the_next_conduction_band_eV": 0.0, "hole_mass_mₑ": 8.7, "hole_masses_by_direction_mₑ": {"in the ab plane": 6.7, "along c": 22}, "hole_density_of_states_mass_mₑ": 13, "effective_density_of_valence_states_at_300_K_per_cm3": 1.2e+21, "valence_top_at": "Γ", "distance_to_the_next_valence_band_eV": 0.0}, "ground_state": {"method": "r²SCAN+rVV10", "program": "dft", "energy_above_hull_meV_per_atom": 104, "magnetic_order": "none"}, "notes_on_the_results": {"notes": ["Two bands meet at the valence top, to within 5 meV.", "The interpolation failed our checks on a uniform k-mesh of 108 points, so these masses are from one of 256, with any finer points near the band edges."]}, "run_times": {"this_property": ["r²SCAN+rVV10 single point with band energies, 10 runs (18 atoms, 32 k-points): from 10 s (bands at 17 k-points) to 76 s (bands at 320 k-points) on 16 vCPUs (Intel Xeon), summing to 6.4 min.", "BoltzTraP2, band interpolation and Boltzmann transport, 2 runs (18 atoms, 21 bands): 5 s (133 irreducible k-points) and 8 s (671 irreducible k-points) on 4 vCPUs (Intel Xeon).", "Together these used 1.7 vCPU-hours."]}}